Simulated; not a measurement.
{"material": "amorphous HfO₂", "defect": "P in place of O", "method": "These results are calculated by density functional theory, in the hybrid HSE06 unless a key names another functional. The film is modelled by 6 periodic cells, with no surface, which were chosen from 12 for a low energy and a wide gap. First the learned potential PET-MAD-S 1.6 quenched them from the melt at about 70 K/ps, with springs to keep hot anions from pairing. r²SCAN then aged each by keeping whichever of over 100 local disturbances lowered it, and r²SCAN+rVV10 relaxed it to zero stress. Plain r²SCAN then relaxed its atoms once more. Each site is a random O atom of a cell. The film only relaxes about the defect, and isn't melted or annealed with it, so an impurity that was there during growth may be bonded otherwise. Our plane-wave PAW DFT code relaxed each charge at fixed volume and spin, first in r²SCAN (500 eV) from distorted starts and from the neighbouring charges' structures, and then in HSE06 (450 eV) from the best of those, at Γ. Spin–orbit coupling and zero-point motion are left out. Charged cells have Kumagai and Oba's correction, and vertical levels that of Gake et al., both in our own code, with the film's dielectric constants from perturbation theory in r²SCAN, at Γ in one to three of its cells.", "known_error": "In our tests, mostly on vacancies, H and main-group guests in oxides and nitrides, a site's thermodynamic level in HSE06 moved by 0.05 eV in VASP at the same structures (root mean square), by 0.2 in a cell four times as large, and by 0.2 with 60% more starts, which moved a mean of six sites by 0.1. Most hardly moved, and a few by 1 eV or more. Those starts moved HSE06's vertical levels by 0.4 eV, and formation energies in both HSE06 and r²SCAN by 0.2, apart from two sites in Si₃N₄. Where we compared them, HSE06's gaps of such cells lay from about 1.5 eV under measured ones (SiO₂ and AlN) to about 1 over (Nb₂O₅), so whether a level near an edge is in a real film's gap isn't settled.", "check_against_measurements": "In HSE06, eleven vertical levels in amorphous oxides were 0.9 eV from measured absorption, photoemission and detrapping energies (root mean square), which misses our bar of 0.6, though an absorption also has the attraction that these leave out. The error in a change was 1.2 eV, against 2.1 for predicting none. HSE06's thermodynamic levels in two silicate glasses failed against redox potentials in melts: under 80% of pairs were in order, and changes were worse than predicting none. A melt compensates each charge and these cells don't, and the errors follow the defect's charge, by about 1 eV for each unit.", "definitions": "A level is the Fermi level at which two relaxed charges are equal in energy, whatever barrier lies between them. A vertical level keeps the atoms of its first charge, and has no attraction between electron and hole. Each method's edges are its own highest filled and lowest empty levels of the same cell with nothing added. They can be tail states, and they and the film's own traps can lie on the miscoordinated atoms that a fast quench leaves. U is the level at which a charge gains an electron less that at which it loses one. It is given only at sites where every carrier is on or beside the defect, so its mean needn't be the difference of the mean levels. A carrier counts as spread if under about half of it lies in a sphere of 15 atoms' volume. So small a cell can't hold a shallow, hydrogen-like state. A state with no unpaired electron is spin-restricted. Each method has its own state of each charge, which is the lowest that it found, except that one with a spread carrier has to be 0.7 eV lower to count, and one with a carrier trapped elsewhere 0.5 eV. Charges that weren't tried can be lower, as the film itself can trap further carriers. A bond is any contact within 0.45 Å of the covalent radii's sum that no third atom bridges at over 80°. Formation energies have the Fermi level at the method's own valence edge, and exchange atoms with black P and O₂ molecules. They leave out what the glass itself gained, where undoing the defect shows a gain.", "charges_tried": ["+1", "0", "−1"], "sites": 6, "levels": [{"charges": "+1/0", "above_valence_edge_in_hse06_ev": {"mean": 4.07, "standard_deviation": 0.51, "sites": 6}, "below_conduction_edge_in_hse06_ev": {"mean": 1.54, "standard_deviation": 0.57, "sites": 6}, "above_valence_edge_by_site_in_hse06_ev": [4.59, 4.42, 3.2, 3.94, 4.38, 3.9], "above_valence_edge_in_r2scan_ev": {"mean": 3.21, "standard_deviation": 0.51, "sites": 6}}, {"charges": "0/−1", "above_valence_edge_in_hse06_ev": {"mean": 2.98, "standard_deviation": 0.33, "sites": 6}, "below_conduction_edge_in_hse06_ev": {"mean": 2.64, "standard_deviation": 0.41, "sites": 6}, "above_valence_edge_by_site_in_hse06_ev": [2.91, 3.27, 2.49, 3.26, 3.22, 2.72], "above_valence_edge_in_r2scan_ev": {"mean": 2.2, "standard_deviation": 0.31, "sites": 6}}, {"charges": "+1/−1", "above_valence_edge_in_hse06_ev": {"mean": 3.53, "standard_deviation": 0.39, "sites": 6}, "below_conduction_edge_in_hse06_ev": {"mean": 2.09, "standard_deviation": 0.46, "sites": 6}, "above_valence_edge_by_site_in_hse06_ev": [3.75, 3.84, 2.85, 3.6, 3.8, 3.31], "above_valence_edge_in_r2scan_ev": {"mean": 2.71, "standard_deviation": 0.38, "sites": 6}}], "vertical_levels": [{"from_charge": "+1", "to_charge": "0", "above_valence_edge_in_hse06_ev": {"mean": 4.95, "standard_deviation": 0.1, "sites": 3}, "below_conduction_edge_in_hse06_ev": {"mean": 0.69, "standard_deviation": 0.17, "sites": 3}, "above_valence_edge_by_site_in_hse06_ev": [null, null, 4.95, 5.06, null, 4.85], "notes_on_hse06": ["At 3 of the 6 sites there is no value, as a carrier lay away from the defect, the orbital nearest the gap wasn't the defect's, the changed state wasn't found on it, or a calculation failed. The mean leaves such sites out."]}, {"from_charge": "0", "to_charge": "+1", "above_valence_edge_in_hse06_ev": {"mean": 2.45, "standard_deviation": 0.84, "sites": 6}, "below_conduction_edge_in_hse06_ev": {"mean": 3.16, "standard_deviation": 0.94, "sites": 6}, "above_valence_edge_by_site_in_hse06_ev": [2.95, 3.18, 1.17, 2.94, 1.61, 2.87]}, {"from_charge": "0", "to_charge": "−1", "above_valence_edge_in_hse06_ev": {"mean": 4.68, "standard_deviation": 0.6, "sites": 6}, "below_conduction_edge_in_hse06_ev": {"mean": 0.94, "standard_deviation": 0.7, "sites": 6}, "above_valence_edge_by_site_in_hse06_ev": [5.11, 5.08, 3.66, 5.16, 4.27, 4.82]}, {"from_charge": "−1", "to_charge": "0", "above_valence_edge_in_hse06_ev": {"mean": 1.67, "standard_deviation": 0.31, "sites": 6}, "below_conduction_edge_in_hse06_ev": {"mean": 3.95, "standard_deviation": 0.33, "sites": 6}, "above_valence_edge_by_site_in_hse06_ev": [1.5, 1.61, 1.42, 1.85, 2.21, 1.4]}], "u_by_charge_in_hse06_ev": {"0": {"mean": -1.1, "standard_deviation": 0.37, "sites": 6}}, "states_in_hse06": [{"charge": "+1", "sites_by_where_its_carriers_lie": {"on or beside the defect": 6}, "sites_where_it_is_the_lowest_of_the_charges_tried_somewhere_in_the_gap": 6, "sites_by_unpaired_electrons": {"0": 6}, "sites_with_a_new_bond_between_anions": {"O–P": 6}, "bonds_of_the_added_P": {"Hf": {"mean_number": 3.2, "mean_length_angstrom": 2.73}, "O": {"mean_number": 1.0, "mean_length_angstrom": 1.7}}, "formation_energy_in_r2scan_ev": {"mean": 4.04, "standard_deviation": 0.6, "sites": 6}}, {"charge": "0", "sites_by_where_its_carriers_lie": {"on or beside the defect": 6}, "sites_where_it_is_the_lowest_of_the_charges_tried_somewhere_in_the_gap": 0, "sites_by_unpaired_electrons": {"1": 6}, "sites_by_element_with_most_spin": {"P": 5, "Hf": 1}, "sites_with_a_new_bond_between_anions": {"O–P": 4}, "spin_on_the_added_P_where_the_state_has_unpaired_electrons": {"mean": 0.38, "standard_deviation": 0.17, "sites": 6}, "bonds_of_the_added_P": {"Hf": {"mean_number": 4.0, "mean_length_angstrom": 2.69}, "O": {"mean_number": 0.7, "mean_length_angstrom": 1.82}}, "formation_energy_in_r2scan_ev": {"mean": 7.26, "standard_deviation": 0.99, "sites": 6}}, {"charge": "−1", "sites_where_it_is_the_lowest_of_the_charges_tried_somewhere_in_the_gap": 6, "sites_by_unpaired_electrons": {"0": 6}, "bonds_of_the_added_P": {"Hf": {"mean_number": 4.7, "mean_length_angstrom": 2.65}}, "formation_energy_in_r2scan_ev": {"mean": 9.46, "standard_deviation": 1.13, "sites": 6}}], "film": {"cells": 6, "atoms_in_a_cell": {"Hf": 36, "O": 72}, "atoms_of_all_its_cells_by_number_of_bonds_in_r2scan": {"Hf": {"5": 4, "6": 77, "7": 113, "8": 20, "9": 2}, "O": {"2": 9, "3": 265, "4": 152, "5": 6}}, "density_in_r2scan_rvv10_g_per_cm3": 9.64, "static_dielectric_constant_in_r2scan": 19.14, "electronic_dielectric_constant_in_r2scan": 4.52, "gap_in_hse06_ev": 5.62, "gap_in_r2scan_ev": 4.49, "cells_found_to_trap_one_hole_stably_with_nothing_added_in_hse06": "6 of 6", "level_of_that_hole_above_valence_edge_in_hse06_ev": {"mean": 1.0, "standard_deviation": 0.14, "sites": 6}, "cells_found_to_trap_one_electron_stably_with_nothing_added_in_hse06": "5 of 5", "level_of_that_electron_above_valence_edge_in_hse06_ev": {"mean": 5.04, "standard_deviation": 0.13, "sites": 5}}, "run_times": ["a batch of r²SCAN relaxations in our DFT code, 112 runs (108 atoms): 16 to 707 s each on 16 vCPUs (AMD EPYC, Intel Xeon).", "a batch of HSE06 relaxations in our DFT code, 31 runs (2 to 108 atoms): 22 to 554 s each on 16 vCPUs (AMD EPYC).", "a batch of HSE06 single points in our DFT code, 6 runs (108 atoms): 258 to 460 s each on 16 vCPUs (AMD EPYC)."]}